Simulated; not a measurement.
{"formula": "CrOCl", "space_group": "Pmmn", "property": "magnetocrystalline anisotropy and orbital moments", "method": {"name": "r²SCAN with spin–orbit coupling, in the projected form, by second variation", "program": "dft", "known_error": "On insulators with first-row d³ or high-spin d⁵ ions in our tests, it missed the measured anisotropy by up to 0.35 meV per magnetic atom. On eight of those in the DFT code, second variation missed by up to 0.13 meV, which was half of that crystal's measured value, and gave the wrong sign for one with a tiny anisotropy. r²SCAN has no unique form for spins that can tilt. On 60 random magnets with small cells, in the DFT code but with older PAW data and coarser k-meshes, the spin–orbit part in its multicollinear form, which we trust less, differed from the projected form's by a median of 21%, and had the other sign for 6. In the projected form, second variation came within 10% of self-consistent runs for 56 of the 58 of those that had both."}, "notes": ["These values belong to the calculated collinear order, which may well not be the real one, and another order would have others.", "The anisotropy is for 0 K, and includes the dipolar energy. We haven't tested the orbital moments against measurements.", "The remaining notes are on the crystal's structure and ground state.", "In our tests on oxides, the gap in r²SCAN with a U missed measured ones by 0.5 eV on average, and was about as often too wide as too narrow.", "r²SCAN+U+rVV10 can choose the wrong magnetic order, or give one to a crystal that really has none."], "caution": "Some of these results are doubtful; see the notes after them.", "values": {"anisotropy_constant_MJ_per_m3": 0.12, "anisotropy_energy_meV_per_magnetic_atom": 0.037, "easy_axis": "b", "direction_is_clear_of_the_known_error": false, "spin_magnetisation_T": 0.74, "orbital_moments_μB": {"spins along b": {"Cr": -0.021}, "spins along a": {"Cr": -0.021}}}, "structure": {"origin_choice": 2, "cell": {"a": 3.19, "b": 3.858, "c": 7.706}, "sites": [["Cr", "2a", 0.25, 0.25, 0.1091], ["O", "2b", 0.25, 0.75, 0.0538], ["Cl", "2b", 0.25, 0.75, 0.6713]], "relaxed_in": "r²SCAN+U+rVV10 (U = 1 eV on Cr)", "starting_structure": "a calculated one from the Materials Project"}, "ground_state": {"method": "r²SCAN+U+rVV10", "program": "dft", "energy_above_hull_meV_per_atom": 24, "magnetic_order": "ferromagnetic", "kind_of_order_is_decided_in_this_method": false}, "notes_on_the_results": {"notes": ["Spin–orbit coupling is added to the collinear state by second variation. In r²SCAN the spin moments within atomic spheres are Cr 2.44 μB. This calculation leaves out the U, so its moments and gap differ from the ground state's. Without spin–orbit coupling, and on a rough k-mesh, the gap is about 1.7 eV.", "The easiest direction comes out as b. Spins along a cost 0.0367 meV per magnetic atom more, and along c, the hardest, 0.0375. The barrier between the first two is K = 0.124 MJ/m³, to within about 0.003 from the k-points and their smearing. K is less than semilocal functionals usually miss by in an insulator, so which direction is easier isn't settled.", "In meV per magnetic atom, the energy along a less that along b is made of +0.041 from spin–orbit coupling in second variation and −0.005 from the dipolar fields between the atoms (without a sample's shape). Half the change in each element's spin–orbit energy is Cr +0.040, O −0.001, Cl +0.002. That splits what two elements cause together equally between them, and would add up to the first part if second order were exact.", "Orbital moments are means over a site's atoms, projected on orthogonalised (Löwdin) atomic orbitals, in second variation, and positive where parallel to the atom's spin.", "The anisotropy field 2|K|/M would be 0.42 T and the hardness 0.54, but no field, magnetic hardness or energy product is given as a value, since K's sign isn't settled.", "The dipolar part is summed over the spin density of the run without spin–orbit coupling. It leaves out each atom's field on itself, taking an atom to be all the points that lie nearest to it. With touching spheres as the atoms, it would be −0.007 meV per magnetic atom, in place of −0.005.", "In its projected form, r²SCAN sees the spin density only along the direction that is being tested, so a tilt of the spins away from that direction has no exchange field.", "The finest k-mesh has 864 points, with a smearing of 0.05 eV. The directions are compared by their free energies at that smearing. The PAW data and the cutoff, of 594 eV, are the defaults of the DFT code.", "The remaining notes are on the crystal's structure and ground state.", "The magnetic order is undecided, since the lowest states are too close to rank with confidence.", "The gap depends on the order: in r²SCAN+U+rVV10 and on the same k-points, another state, with opposed spins and no net moment, has a gap that is 0.10 eV wider."]}, "run_times": {"this_property": ["r²SCAN single point (6 atoms, 108 k-points, spin-polarised): 37 s on 4 vCPUs (Intel Xeon).", "NumPy and SciPy, dipolar sum over the spin density: 20 s on 4 vCPUs (Intel Xeon).", "r²SCAN single point with force-theorem magnetic anisotropy, continued from the converged state (6 atoms, 108 k-points, 864-point k-mesh for the non-self-consistent bands, spin-polarised): 1.8 min on 4 vCPUs (Intel Xeon).", "Together these used 11 vCPU-minutes."]}}